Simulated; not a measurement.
{"formula": "NaTl3Be2Cl8", "space_group": "P-3m1", "property": "Bader charges", "method": {"name": "r²SCAN+rVV10, with Bader's analysis of the density", "program": "our DFT code", "known_error": "In our tests on over 100 crystals, our DFT code's and VASP's mean charges of an element differed by 0.01 e in the median, and by about 0.3 e at most, in perchlorates, where our DFT code's match a calculation with all the electrons."}, "notes": ["A Bader charge is not an oxidation state: in a salt it's usually smaller, and in an alloy it also counts how the atoms share the space.", "Our own script averages the atoms' charges, and gives any maximum of the density on a bond between two like atoms of a non-metal or metalloid to those atoms.", "The values leave out spin–orbit coupling.", "The remaining notes are on the crystal's structure and ground state.", "Without spin–orbit coupling, the gap in r²SCAN+rVV10 of a halide of Tl or Pb is typically about 10% too narrow.", "With spin–orbit coupling a gap in r²SCAN+rVV10 is usually too narrow, so it needn't be nearer the real one than the gap without."], "structure": {"cell": {"a": 6.802, "c": 8.699}, "sites": [["Na", "1a", 0, 0, 0], ["Tl", "1b", 0, 0, 0.5], ["Tl", "2d", "1/3", "2/3", 0.1406], ["Be", "2d", "1/3", "2/3", 0.7119], ["Cl", "2d", "1/3", "2/3", 0.4849], ["Cl", "6i", 0.1733, 0.8267, 0.8001]], "relaxed_in": "r²SCAN+rVV10", "starting_structure": "a calculated one, made by putting other elements into a structure from the Materials Project or the Crystallography Open Database and relaxing it with the learned potential PET-OMat"}, "values": {"mean_charges_e": {"Na": 0.88, "Tl": 0.79, "Be": 1.73, "Cl": -0.84}, "mean_basin_volumes_Å3": {"Na": 8.4, "Tl": 31.0, "Be": 1.8, "Cl": 30.5}}, "ground_state": {"method": "r²SCAN+rVV10", "program": "our DFT code", "energy_above_hull_meV_per_atom": 21, "magnetic_order": "none"}, "run_times": {"this_property": ["Our DFT code, r²SCAN+rVV10 single point with Bader charges (14 atoms, 144 k-points): 43 s on 4 vCPUs (Intel Xeon)."]}}